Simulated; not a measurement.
{"material": "amorphous Zr₉₁La₉ oxide", "family": "amorphous high-κ oxides", "design": {"base": "Zr", "second": "La", "second_percent": 9, "third": null, "third_percent": 0, "fourth": null, "fourth_percent": 0, "nitrogen": 0}, "nominal_atomic_percent": {"La": 3.05, "O": 66.16, "Zr": 30.8}, "method": "One cell of this glass, which learned potentials quenched from the melt and DFT then relaxed. One cell's values scatter about the glass's. Springs kept the hot anions from pairing. So fast a quench leaves more disorder than a real glass has, and the composition may really crystallise or unmix. VASP then calculated the cells in r²SCAN+rVV10 at one k-point, without spin. A cell counts as relaxed if no force is over 0.15 eV/Å. A learned potential proposes how the ions follow a strain or a field, and directions in which it slides are pinned. That can leave one cell's modulus a fifth too high. The moduli are Voigt's averages, an upper bound. Neighbours are counted within 1.32 times the cation's usual distance to its three nearest anions, and their means are over the cations. The mean bond length averages each kind of bond's median. The formation energy is from the elements' crystals and molecules, whose runs had their own cutoff and k-meshes, with no correction. The electrons' responses are plain r²SCAN's. The spectrum is of independent electrons on a finer mesh, with the empty bands raised by HSE06's shift. Tauc's line is fitted where α is 30,000 to 200,000 per cm, and no gap is given where it ends well below the cells' lowest transitions. The index is at 633 nm, from ε∞ in a finite field, with that spectrum's dispersion.", "check_against_measurements": {"summary": "Against measurements on dense films and bulk glasses of oxides and oxynitrides, this method's mean error, and its root-mean-square error in a change, were: density 1% low and 5% (45 cases); Young's modulus 18% low and 21% (29 cases); index 1% high and 3% (34 cases); dielectric constant κ 3% low and 37% (76 cases); Tauc gap 13% low and 23% (31 cases, and 1 with no value). Over amorphous materials of all sorts, they were 1% high and 2% for 50 bond lengths, and 1% high and 13% for 53 coordination numbers. No formation energy or thermal conductivity was compared.", "properties": {"density": {"bar": "met", "least_change_taken_as_resolved": "12%"}, "Young's modulus": {"bar": "missed, with an error in a change of 21% (23% among films), against a bar of 11% and 64% for predicting no change", "least_change_taken_as_resolved": "26%"}, "refractive index": {"bar": "missed, with an error in a change of 4.1% among films, against a bar of 3.5% and 19% for predicting no change", "least_change_taken_as_resolved": "7%"}, "dielectric constant κ": {"bar": "missed, with an error in a change of 37% (45% among films), against a bar of 15% and 90% for predicting no change", "least_change_taken_as_resolved": "57%"}, "Tauc gap": {"bar": "missed, with an error in a change of 23%, against a bar of 9% and 39% for predicting no change", "least_change_taken_as_resolved": "26%"}, "mean bond length": {"bar": "missed, with an error in a change of 2.7% among films, against a bar of 2% and 22% for predicting no change", "least_change_taken_as_resolved": "4%"}, "mean coordination number": {"bar": "missed, with an error in a change of 13% (15% among films), against a bar of 10% and 69% for predicting no change", "least_change_taken_as_resolved": "17%"}}}, "known_limit": "In the comparison with measurements, five of nine films with much La or Zr had a calculated κ of 1.6 to 1.8 times the measured one, though two of LaLuO₃ had a third too little. So a rise in κ that comes from adding either may not be real.", "atoms_in_the_cell": {"La": 4, "O": 66, "Zr": 30}, "density_g_per_cm3": 5.694, "youngs_modulus_gpa": 100.743, "mean_coordination": 6.765, "mean_bond_length_angstrom": 2.208, "formation_energy_ev_per_atom": -3.683, "static_dielectric_constant": 24.386, "refractive_index": 2.195, "tauc_gap_ev": 5.021, "bulk_modulus_gpa": 123.832, "shear_modulus_gpa": 36.918, "electronic_dielectric_constant": 4.653, "hse06_gap_between_levels_at_gamma_ev": 4.948, "failures": [], "structure_from_the_learned_potential": {"cubic_cell_side_angstrom": 10.838, "positions_angstrom": {"La": [[1.811, 6.506, 9.739], [7.884, 8.118, 5.014], [8.792, 0.742, 6.447], [5.767, 2.875, 3.866]], "O": [[0.95, 5.035, 6.347], [7.977, 1.368, 3.929], [0.294, 8.716, 1.639], [10.262, 7.755, 9.877], [4.984, 6.288, 7.375], [1.662, 7.815, 7.383], [7.267, 0.944, 8.263], [1.854, 9.445, 9.479], [7.725, 3.529, 7.164], [1.485, 2.54, 7.113], [4.225, 8.516, 3.178], [3.181, 0.145, 0.215], [8.242, 4.064, 3.558], [1.842, 10.303, 2.651], [6.623, 9.712, 3.227], [2.753, 1.775, 5.023], [5.385, 10.069, 8.863], [5.332, 8.087, 5.464], [9.979, 3.237, 1.818], [1.06, 8.661, 4.451], [5.452, 2.672, 8.595], [0.315, 10.783, 7.102], [6.524, 6.908, 3.335], [9.754, 3.089, 5.664], [8.819, 9.619, 8.296], [3.699, 6.193, 2.485], [6.613, 4.896, 9.005], [3.938, 4.447, 4.538], [3.594, 4.086, 7.244], [3.933, 5.293, 10.079], [3.523, 2.813, 2.313], [5.871, 4.507, 1.84], [3.595, 10.041, 6.182], [9.307, 9.894, 5.076], [6.337, 10.651, 5.882], [1.429, 4.09, 9.206], [5.421, 2.386, 6.069], [3.354, 1.114, 8.1], [7.903, 9.234, 0.698], [2.587, 8.284, 0.738], [7.092, 7.872, 9.191], [5.623, 10.269, 0.725], [9.006, 8.46, 2.922], [9.814, 5.854, 1.562], [10.558, 10.764, 10.177], [8.218, 3.562, 0.053], [10.084, 7.873, 6.981], [2.971, 6.881, 5.309], [1.153, 6.343, 3.46], [7.549, 6.655, 0.891], [1.09, 3.396, 3.704], [9.589, 0.539, 2.062], [4.251, 0.6, 3.169], [4.012, 2.781, 10.737], [3.806, 7.778, 8.927], [1.017, 1.471, 1.111], [6.325, 4.899, 5.184], [1.85, 5.078, 0.9], [9.667, 6.235, 4.915], [6.407, 1.828, 1.782], [9.677, 2.403, 8.971], [9.805, 5.339, 8.465], [0.287, 0.925, 4.22], [8.02, 0.901, 10.746], [7.775, 6.374, 6.732], [5.11, 7.688, 0.261]], "Zr": [[8.775, 7.05, 8.29], [4.579, 1.265, 1.154], [4.038, 9.288, 10.316], [7.934, 4.759, 1.599], [10.789, 3.75, 7.856], [6.304, 8.151, 1.777], [9.408, 7.775, 1.031], [2.077, 0.663, 6.572], [5.673, 4.312, 7.07], [7.579, 0.233, 1.988], [7.35, 10.036, 9.587], [4.953, 9.972, 4.475], [2.346, 3.81, 5.51], [2.074, 1.455, 3.076], [5.37, 0.844, 7.409], [3.938, 4.575, 1.179], [8.442, 4.775, 5.519], [9.921, 1.743, 0.194], [7.503, 2.925, 9.123], [1.281, 10.251, 0.526], [2.318, 7.945, 2.726], [10.552, 9.823, 3.492], [9.703, 2.344, 3.651], [0.566, 4.843, 2.315], [0.114, 9.281, 8.429], [3.189, 3.043, 8.887], [5.516, 6.528, 9.371], [0.666, 6.977, 5.62], [3.721, 7.934, 6.851], [4.76, 6.345, 4.237]]}}, "structure_relaxed_by_dft": {"cubic_cell_side_angstrom": 10.824, "positions_angstrom": {"La": [[1.789, 6.488, 9.722], [7.86, 8.122, 5.019], [8.772, 0.753, 6.459], [5.772, 2.865, 3.865]], "O": [[0.954, 5.04, 6.351], [7.978, 1.359, 3.931], [0.299, 8.694, 1.663], [10.264, 7.723, 9.881], [4.974, 6.282, 7.357], [1.656, 7.838, 7.37], [7.232, 0.932, 8.271], [1.864, 9.461, 9.466], [7.704, 3.507, 7.14], [1.47, 2.536, 7.074], [4.235, 8.504, 3.159], [3.177, 0.141, 0.236], [8.239, 4.05, 3.555], [1.846, 10.28, 2.661], [6.607, 9.709, 3.211], [2.775, 1.79, 5.005], [5.348, 10.029, 8.82], [5.324, 8.09, 5.454], [9.965, 3.229, 1.818], [1.062, 8.65, 4.455], [5.428, 2.679, 8.585], [0.294, 10.79, 7.112], [6.53, 6.898, 3.33], [9.752, 3.088, 5.669], [8.809, 9.594, 8.317], [3.701, 6.187, 2.486], [6.609, 4.889, 8.987], [3.947, 4.438, 4.527], [3.587, 4.075, 7.223], [3.933, 5.252, 10.05], [3.535, 2.818, 2.305], [5.863, 4.517, 1.833], [3.598, 10.056, 6.162], [9.307, 9.878, 5.098], [6.343, 10.629, 5.871], [1.429, 4.081, 9.184], [5.417, 2.376, 6.06], [3.338, 1.122, 8.072], [7.896, 9.22, 0.696], [2.568, 8.269, 0.73], [7.07, 7.863, 9.179], [5.635, 10.26, 0.671], [8.981, 8.477, 2.92], [9.789, 5.854, 1.586], [10.552, 10.754, 10.17], [8.223, 3.571, 0.038], [10.066, 7.854, 6.981], [2.972, 6.876, 5.308], [1.165, 6.324, 3.473], [7.532, 6.649, 0.873], [1.083, 3.386, 3.701], [9.609, 0.532, 2.077], [4.239, 0.597, 3.146], [3.999, 2.764, 10.734], [3.779, 7.748, 8.915], [1.033, 1.476, 1.119], [6.326, 4.9, 5.169], [1.842, 5.098, 0.904], [9.654, 6.229, 4.898], [6.416, 1.825, 1.781], [9.66, 2.386, 8.939], [9.765, 5.314, 8.444], [0.311, 0.918, 4.247], [8.026, 0.895, 10.744], [7.754, 6.358, 6.733], [5.082, 7.668, 0.261]], "Zr": [[8.759, 7.041, 8.291], [4.589, 1.256, 1.147], [4.013, 9.272, 10.291], [7.918, 4.75, 1.594], [10.773, 3.736, 7.832], [6.286, 8.134, 1.771], [9.396, 7.768, 1.035], [2.052, 0.668, 6.533], [5.657, 4.311, 7.051], [7.596, 0.229, 1.987], [7.307, 10.017, 9.584], [4.953, 9.966, 4.464], [2.347, 3.81, 5.494], [2.091, 1.449, 3.059], [5.344, 0.83, 7.392], [3.927, 4.568, 1.181], [8.434, 4.774, 5.514], [9.915, 1.741, 0.183], [7.492, 2.934, 9.102], [1.283, 10.235, 0.54], [2.314, 7.935, 2.725], [10.538, 9.816, 3.506], [9.707, 2.337, 3.653], [0.557, 4.841, 2.321], [0.112, 9.282, 8.42], [3.198, 3.038, 8.887], [5.5, 6.514, 9.359], [0.662, 6.975, 5.619], [3.715, 7.943, 6.846], [4.763, 6.333, 4.235]]}}, "run_times": ["melt and quench on the learned potential PET-MAD-S 1.6 (with VASP's single points, to correct its pressure), 6 runs (98 to 103 atoms): 3,134 to 9,835 s each on 4 vCPUs (AMD EPYC, Intel Xeon).", "r²SCAN+rVV10 relaxation in VASP, 6 runs (98 to 103 atoms): 296 to 1,235 s each on 16 vCPUs (AMD EPYC, Intel Xeon).", "r²SCAN response to a field in VASP, 4 runs (98 to 103 atoms): 1,962 to 3,588 s each on 16 vCPUs (AMD EPYC, Intel Xeon).", "r²SCAN+rVV10 force constants in VASP, 4 runs (98 to 103 atoms): 579 to 871 s each on 16 vCPUs (AMD EPYC).", "r²SCAN+rVV10 elastic constants in VASP, with no result: 964 s on 16 vCPUs (AMD EPYC).", "HSE06 levels in VASP, 4 runs (98 to 103 atoms): 255 to 598 s each on 16 vCPUs (AMD EPYC).", "r²SCAN optical spectrum in VASP, 4 runs (98 to 103 atoms): 699 to 2,166 s each on 16 vCPUs (AMD EPYC, Intel Xeon).", "r²SCAN+rVV10 elastic constants in VASP, 5 runs (98 to 100 atoms): 1,048 to 1,892 s each on 16 vCPUs (AMD EPYC)."]}